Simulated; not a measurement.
{"formula": "Pu2SeCl2", "space_group": "R-3m", "property": "altermagnetism and spin splitting", "method": {"name": "r²SCAN+rVV10", "program": "dft", "known_error": "Its classing of a given order agreed with a second analysis for all 137 antiferromagnets in our tests, so it is as sure as the calculated order and structure."}, "notes": ["These values belong to the calculated collinear order, which may well not be the real one, and another order would have others.", "The values leave out spin–orbit coupling.", "The remaining notes are on the crystal's structure and ground state.", "A partly filled 5f shell has several states in r²SCAN, and a calculation can end in one that is up to 0.1 eV per atom above the lowest, with another gap and another ranking of the magnetic orders. In our tests, r²SCAN's volumes for metals with moments on plutonium ran from 6% too small to 10% too large.", "The moments on plutonium are the spins alone, without the orbital moment, which opposes the spin and is usually as large or larger. The real moments on plutonium, and their order, may be quite different, and in many such metals they vanish. With five 5f electrons plutonium's real moment is about 1 μB at most, and with six it is zero, so a larger spin here doesn't mean a larger real moment.", "DFT can miss strong correlation in the 5f bands of plutonium, so the real states at the Fermi level may be quite different.", "Without a U, r²SCAN+rVV10 can turn an insulating oxide or halide with moments into a metal.", "r²SCAN+rVV10 can give a metal moments that are too large, or that the real one lacks, and can choose the wrong order."], "caution": "The crystal's structure or ground state is in some doubt; see the notes after the results.", "structure": {"cell": {"a": 3.955, "c": 29.141}, "sites": [["Pu", "6c", 0, 0, 0.3945], ["Se", "3a", 0, 0, 0], ["Cl", "6c", 0, 0, 0.2149]], "relaxed_in": "r²SCAN+rVV10", "starting_structure": "a calculated one from the Alexandria database"}, "values": {"is_altermagnet": false, "largest_spin_moment_within_a_sphere_μB": 5.06}, "ground_state": {"method": "r²SCAN+rVV10", "program": "dft", "energy_above_hull_meV_per_atom": 67, "magnetic_order": "antiferromagnetic"}, "notes_on_the_results": {"notes": ["In the calculated order, spins are parallel out to 3.96 Å, and opposed in all of the Pu–Pu pairs at 4.23 Å and in all at 5.79 Å. The real crystal's pattern can be another.", "It isn't an altermagnet, since an inversion takes one spin's atoms to the other's, which makes the two spins' bands the same at every k-point. None of the orders that were searched is one.", "The remaining notes are on the crystal's structure and ground state.", "Against the structure on which the magnetic orders were first compared, the lowest one's relaxation strains the crystal by up to 2.8%.", "Spin–orbit coupling takes the ground state's density of states at the Fermi level from 0.65 to 0.34 per eV per atom. So large a change may come from a sharp peak, and is then unreliable."]}}